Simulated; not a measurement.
{"molecule": "ZrCl4(OMe2)", "what": "How tetrachloro(dimethyl ether)zirconium ionises, takes up an electron and breaks into ions, in the gas", "formula": "C2H6Cl4OZr", "ligands": {"OMe2": "dimethyl ether"}, "about": "Each species is calculated as one molecule in vacuum, in its lowest form found. Molecules are chosen to fill series, and some have never been made.", "series": ["The ions of MCl4(OMe2), in the gas", "The ions of Zr(OMe2)X4, in the gas", "The ions of ZrCl4L (L neutral), in the gas", "Ions by the loss of Cl from MCl4(OMe2), in the gas", "Ions by the loss of X from Zr(OMe2)X4, in the gas", "Ions by the loss of Cl from ZrCl4L (L neutral), in the gas", "Ions by the loss of OMe2 from MCl4(OMe2), in the gas", "Ions by the loss of OMe2 from Zr(OMe2)X4, in the gas", "Ions by the loss of L from ZrCl4L (L neutral), in the gas"], "method": {"program": "PySCF 2.15.1, with density fitting. Our own code converges most of its orbitals, by direct minimisation, moves the atoms, and does some of its sums in a faster order.", "structures": "Relaxed in ωB97X-D3(BJ) and def2-TZVP (def2-SVP on C and H past 12 atoms), with core potentials beyond Kr, and with diffuse s and p functions for an anion. Differences of its forces gave the harmonic vibrations. Hirshfeld's charges and spins rest on spherical, spin-restricted Hartree–Fock atoms in their ground configurations, with fractional fillings.", "search": "A neutral's shapes, conformers and spins were searched with the learned potential OrbMol-v2, and then with DFT. Each ion was relaxed in its likely spins, first in def2-SVP, from the neutral's structure, from forms that the potential proposed and, with up to 8 atoms, from stretched and bent ones. It's the lowest form that any start reached, even if its bonds changed. Other isomers weren't searched for, and may lie lower. For ZrCl3(OMe2)⁻, a low form with other bonds that the search had passed over was then tried in ωB97M-V. Whatever its spin, such a further form is given only if, with the shared terms, it's over 0.05 eV below the first in ωB97M-V, and below it in another functional too.", "energies": "Differences of single points on those structures, with all electrons and scalar relativity (X2C), in x2c-TZVPPall with diffuse s, p and d functions (on H, x2c-TZVPall with a diffuse s). Each electronic state is the lowest found in ωB97X-D3(BJ), and the other methods start from it. Open shells are unrestricted, and so is a singlet where that was found to lower it. The main method is ωB97M-V, whose VV10 term is added after convergence, and B2GP-PLYP is a double hybrid. Each species has the spin that is lowest in ωB97M-V, unless all three other functionals put another lower. PBE0, and r²SCAN more so, tend to spread a hole or an extra electron too widely, which makes such ions too stable. An anion counts only if it holds its electron, in ωB97M-V and at its own structure, since the energy of one that doesn't depends on the basis.", "shared_terms": "Every method's value includes the same spin–orbit shift, from two-component X2C with Boettger's screening, in a split-valence basis, with 30% exact and 70% non-collinear Slater exchange, whose spin part is scaled where a transition metal's spin would otherwise change. In tests that scaling itself lowered a state by up to 0.14 eV (2% of an ionisation energy), and which states had it isn't recorded. The shift can also miss much of a degenerate level's lowering, which matters most in small radicals of heavy metals. Adiabatic values and thresholds are for 0 K, with the same unscaled zero-point energies. Vertical ones have none. An affinity is positive where the anion lies below the neutral.", "neutrals_whose_search_was_refined_in_PBE0-D3(BJ)_in_dft": ["ZrCl4(OMe2)", "ZrCl4", "Me2O"]}, "checks_against_measurements": ["On 24 measured vertical ionisation energies of transition metals' compounds (d⁰ and d¹⁰ halides and oxides, metallocenes and two carbonyls), ωB97M-V is off by a mean of 0.22 eV (2.3%), which passes the limit of 5% that was set beforehand, as do its trends. It had no case like this one, so this counts as unchecked.", "On 23 measured adiabatic ionisation energies of transition metals' compounds (small oxides, carbonyls, Cp compounds and three monofluorides), ωB97M-V is off by a mean of 0.22 eV (2.9%), which passes the limit of 5% that was set beforehand, as do its trends. It had no case like this one, so this counts as unchecked.", "On 36 measured adiabatic electron affinities of transition metals' compounds (mostly oxides and carbonyls, with only two halides), ωB97M-V is off by a mean of 0.20 eV (9.8%), which passes the limit of 12% that was set beforehand, as do its trends. It had no case like this one, so this counts as unchecked.", "On 14 measured vertical detachment energies (two thirds of them of metal halides' closed-shell anions), ωB97M-V is off by a mean of 0.13 eV (2.7%), but that is too few to judge. It gave no value for 1 more. Its mean signed error is -2.0%, and its largest is 0.22 eV. Its differences between related molecules are 17% off, and 5 of the 5 that are clearly not zero have the right sign. The other methods' mean errors are PBE0-D3(BJ) 11.1% on 14, r²SCAN-D4 15.0% on 14, B2GP-PLYP-D3(BJ) 5.4% on 14, CCSD(T) 1.2% on 14.", "On 16 measured thresholds of dissociative ionisation (of halomethanes, three hydrides and three carbonyls), ωB97M-V is off by a mean of 0.25 eV (2.1%), which passes the limit of 3% that was set beforehand, as do its trends. It had no case like this one, so this counts as unchecked.", "Vertical affinities and the other thresholds have no check of their own."], "check_of_the_search": "120 of these molecules, of up to 25 atoms, were drawn at random and calculated again from other starts, with twice the search. Of 63 main-group ones, 59 kept their ionisation energies and adiabatic affinity within 0.05 eV (about 0.5% of an ionisation energy), and in 1 a value changed by over 0.2 eV or only one search found the ion. Of 57 with a transition metal, 54 kept their ionisation energies and adiabatic affinity within 0.05 eV (about 0.5% of an ionisation energy), and in none a value changed by over 0.2 eV or only one search found the ion.", "check_in_a_second_code": "Psi4 1.11 repeated ωB97M-V's single points for 56 small molecules drawn at random, from its own first guess and with no search for the electronic state. Of 99 adiabatic ionisation energies and affinities, 88 agree within 0.02 eV (about 0.2% of an ionisation energy, or 1% of an affinity), and 9 differ by over 0.1 eV. In 8 of those Psi4's total energies are the higher, as they would be if it stopped in a higher state. The median difference is 0.3 meV. ", "doubts": ["Some of these results are doubtful; see the notes after them."], "ionisation": {"vertical_ionisation_energy": {"eV": {"ωB97M-V": 10.97, "PBE0-D3(BJ)": 10.52, "r²SCAN-D4": 10.14, "B2GP-PLYP-D3(BJ)": 10.91}, "agreement": "They agree on its sign, and span 0.83 eV (8% of ωB97M-V's).", "of_which_eV": {"spin–orbit": -0.02}}, "adiabatic_ionisation_energy": {"eV": {"ωB97M-V": 9.81, "PBE0-D3(BJ)": 9.62, "r²SCAN-D4": 9.58, "B2GP-PLYP-D3(BJ)": 9.76}, "agreement": "They agree on its sign, and span 0.23 eV (2% of ωB97M-V's).", "of_which_eV": {"zero-point": -0.02, "spin–orbit": 0.0}}, "the_ion's_relaxation_from_the_neutral's_structure_in_ωB97M-V_eV": -1.16, "the_orbital_that_is_emptied_in_ωB97M-V": {"percent_on": {"Cl 3p": 98}, "rms_radius_Å": 2.2, "without_that_electron_it_is_a": "doublet"}}, "attachment": {"vertical_electron_affinity": {"eV": {"ωB97M-V": 0.9, "PBE0-D3(BJ)": 0.84, "r²SCAN-D4": 0.71, "B2GP-PLYP-D3(BJ)": 0.72}, "agreement": "They agree on its sign, and span 0.19 eV (21% of ωB97M-V's).", "of_which_eV": {"spin–orbit": 0.0}}, "adiabatic_electron_affinity": {"eV": {"ωB97M-V": 1.39, "PBE0-D3(BJ)": 1.25, "r²SCAN-D4": 1.14, "B2GP-PLYP-D3(BJ)": 1.16}, "agreement": "They agree on its sign, and span 0.25 eV (18% of ωB97M-V's).", "of_which_eV": {"zero-point": 0.04, "spin–orbit": 0.0}}, "anion's_vertical_detachment_energy": {"eV": {"ωB97M-V": 1.72, "PBE0-D3(BJ)": 1.61, "r²SCAN-D4": 1.44, "B2GP-PLYP-D3(BJ)": 1.5}, "agreement": "They agree on its sign, and span 0.28 eV (16% of ωB97M-V's).", "of_which_eV": {"spin–orbit": 0.0}}, "the_ion's_relaxation_from_the_neutral's_structure_in_ωB97M-V_eV": -0.45, "the_extra_electron's_orbital_in_the_relaxed_anion_in_ωB97M-V": {"percent_on": {"Zr 4d": 74, "Cl 3p": 16, "beyond the free atoms' filled and partly filled shells": 10}, "rms_radius_Å": 1.6, "without_that_electron_it_is_a": "singlet"}}, "breaking": {"a_threshold_is": "The least energy that an electron has to bring, for two parts at rest in their lowest forms. An ion can appear later than that, since no barrier or rate of breaking is calculated, and attachment happens only at the molecule's resonances, which aren't calculated either. A negative threshold means that the step gives out energy. To break a bond into neutrals or an ion pair, an electron usually has to excite the molecule first, which can take several eV more than the energy given. Only the breaks that are listed were calculated, and another, such as one within a ligand or the loss of H2 or HX, may need less.", "breaks": [{"parts": [{"species": "ZrCl3(OMe2)", "name": "trichloro(dimethyl ether)zirconium", "spins": {"ZrCl3(OMe2)": "doublet", "ZrCl3(OMe2)⁺": "singlet", "ZrCl3(OMe2)⁻": "singlet"}, "in_ωB97M-V_eV": {"adiabatic ionisation energy": 6.01, "adiabatic electron affinity": 0.79}, "notes": ["In ωB97M-V the form found of ZrCl3(OMe2)⁻ lies 0.76 eV above ZrCl3(OMe)⁻ and CH3, which were calculated separately, so it's at best metastable, and a loose complex of those would be lower."]}, {"species": "Cl", "name": "chlorine atom", "spins": {"Cl": "doublet", "Cl⁺": "triplet", "Cl⁻": "singlet"}, "in_ωB97M-V_eV": {"adiabatic ionisation energy": 12.99, "adiabatic electron affinity": 3.59}}], "thresholds": [{"bond dissociation energy at 0 K": "ZrCl4(OMe2) → ZrCl3(OMe2) + Cl", "eV": {"ωB97M-V": 4.68, "PBE0-D3(BJ)": 4.67, "r²SCAN-D4": 4.77, "B2GP-PLYP-D3(BJ)": 4.78}, "agreement": "They agree on its sign, and span 0.11 eV (2% of ωB97M-V's).", "of_which_eV": {"zero-point": -0.06, "spin–orbit": -0.04}}, {"dissociative ionisation": "e⁻ + ZrCl4(OMe2) → ZrCl3(OMe2)⁺ + Cl + 2 e⁻", "eV": {"ωB97M-V": 10.69, "PBE0-D3(BJ)": 10.61, "r²SCAN-D4": 10.67, "B2GP-PLYP-D3(BJ)": 10.64}, "agreement": "They agree on its sign, and span 0.08 eV (1% of ωB97M-V's).", "of_which_eV": {"zero-point": -0.05, "spin–orbit": -0.04}, "dissociation_energy_of_ZrCl4(OMe2)⁺_into_these_in_ωB97M-V_eV": 0.87}, {"dissociative ionisation": "e⁻ + ZrCl4(OMe2) → ZrCl3(OMe2) + Cl⁺ + 2 e⁻", "eV": {"ωB97M-V": 17.66, "PBE0-D3(BJ)": 17.64, "r²SCAN-D4": 17.79, "B2GP-PLYP-D3(BJ)": 17.67}, "agreement": "They agree on its sign, and span 0.15 eV (1% of ωB97M-V's).", "of_which_eV": {"zero-point": -0.06, "spin–orbit": -0.01}, "dissociation_energy_of_ZrCl4(OMe2)⁺_into_these_in_ωB97M-V_eV": 7.85}, {"dissociative attachment": "e⁻ + ZrCl4(OMe2) → ZrCl3(OMe2)⁻ + Cl", "eV": {"ωB97M-V": 3.89, "PBE0-D3(BJ)": 3.99, "r²SCAN-D4": 4.03, "B2GP-PLYP-D3(BJ)": 4.09}, "agreement": "They agree on its sign, and span 0.20 eV (5% of ωB97M-V's).", "of_which_eV": {"zero-point": -0.09, "spin–orbit": -0.04}, "dissociation_energy_of_ZrCl4(OMe2)⁻_into_these_in_ωB97M-V_eV": 5.27}, {"dissociative attachment": "e⁻ + ZrCl4(OMe2) → ZrCl3(OMe2) + Cl⁻", "eV": {"ωB97M-V": 1.09, "PBE0-D3(BJ)": 1.15, "r²SCAN-D4": 1.2, "B2GP-PLYP-D3(BJ)": 1.27}, "agreement": "They agree on its sign, and span 0.18 eV (17% of ωB97M-V's).", "of_which_eV": {"zero-point": -0.06, "spin–orbit": 0.0}, "dissociation_energy_of_ZrCl4(OMe2)⁻_into_these_in_ωB97M-V_eV": 2.48}, {"ion pair": "e⁻ + ZrCl4(OMe2) → ZrCl3(OMe2)⁺ + Cl⁻ + e⁻", "eV": {"ωB97M-V": 7.1, "PBE0-D3(BJ)": 7.09, "r²SCAN-D4": 7.1, "B2GP-PLYP-D3(BJ)": 7.13}, "agreement": "They agree on its sign, and span 0.04 eV (1% of ωB97M-V's).", "of_which_eV": {"zero-point": -0.05, "spin–orbit": 0.0}}]}, {"parts": [{"species": "ZrCl4", "name": "zirconium tetrachloride", "spins": {"ZrCl4": "singlet", "ZrCl4⁺": "doublet", "ZrCl4⁻": "doublet"}, "in_ωB97M-V_eV": {"adiabatic ionisation energy": 11.3, "adiabatic electron affinity": 1.69}}, {"species": "Me2O", "name": "dimethyl ether", "spins": {"Me2O": "singlet", "Me2O⁺": "doublet"}, "in_ωB97M-V_eV": {"adiabatic ionisation energy": 9.73}, "notes": ["No form of Me2O⁻ was found that holds its electron and lies less than 1 eV above Me2O, in ωB97X-D3(BJ) and without zero-point energy."]}], "thresholds": [{"bond dissociation energy at 0 K": "ZrCl4(OMe2) → ZrCl4 + Me2O", "eV": {"ωB97M-V": 0.77, "PBE0-D3(BJ)": 0.68, "r²SCAN-D4": 0.69, "B2GP-PLYP-D3(BJ)": 0.81}, "agreement": "They agree on its sign, and span 0.13 eV (17% of ωB97M-V's).", "of_which_eV": {"zero-point": -0.07, "spin–orbit": 0.0}}, {"dissociative ionisation": "e⁻ + ZrCl4(OMe2) → ZrCl4⁺ + Me2O + 2 e⁻", "eV": {"ωB97M-V": 12.06, "PBE0-D3(BJ)": 11.79, "r²SCAN-D4": 11.77, "B2GP-PLYP-D3(BJ)": 12.1}, "agreement": "They agree on its sign, and span 0.33 eV (3% of ωB97M-V's).", "of_which_eV": {"zero-point": -0.08, "spin–orbit": 0.0}, "dissociation_energy_of_ZrCl4(OMe2)⁺_into_these_in_ωB97M-V_eV": 2.25}, {"dissociative ionisation": "e⁻ + ZrCl4(OMe2) → ZrCl4 + Me2O⁺ + 2 e⁻", "eV": {"ωB97M-V": 10.5, "PBE0-D3(BJ)": 10.26, "r²SCAN-D4": 10.15, "B2GP-PLYP-D3(BJ)": 10.63}, "agreement": "They agree on its sign, and span 0.48 eV (5% of ωB97M-V's).", "of_which_eV": {"zero-point": -0.18, "spin–orbit": 0.0}, "dissociation_energy_of_ZrCl4(OMe2)⁺_into_these_in_ωB97M-V_eV": 0.69}, {"dissociative attachment": "e⁻ + ZrCl4(OMe2) → ZrCl4⁻ + Me2O", "eV": {"ωB97M-V": -0.93, "PBE0-D3(BJ)": -0.9, "r²SCAN-D4": -0.82, "B2GP-PLYP-D3(BJ)": -0.72}, "agreement": "They agree on its sign, and span 0.21 eV (23% of ωB97M-V's).", "of_which_eV": {"zero-point": -0.1, "spin–orbit": 0.0}, "dissociation_energy_of_ZrCl4(OMe2)⁻_into_these_in_ωB97M-V_eV": 0.46}, {"ion pair": "e⁻ + ZrCl4(OMe2) → ZrCl4⁻ + Me2O⁺ + e⁻", "eV": {"ωB97M-V": 8.81, "PBE0-D3(BJ)": 8.68, "r²SCAN-D4": 8.64, "B2GP-PLYP-D3(BJ)": 9.1}, "agreement": "They agree on its sign, and span 0.46 eV (5% of ωB97M-V's).", "of_which_eV": {"zero-point": -0.2, "spin–orbit": 0.0}}]}], "notes": ["In ωB97M-V the lowest dissociative ionisation here is e⁻ + ZrCl4(OMe2) → ZrCl4 + Me2O⁺ + 2 e⁻, at 10.50 eV. It's the lowest in the other methods too.", "In ωB97M-V the lowest dissociative attachment here is e⁻ + ZrCl4(OMe2) → ZrCl4⁻ + Me2O, at -0.93 eV. It's the lowest in the other methods too."]}, "structures": [{"species": "ZrCl4(OMe2)", "spin": "singlet", "in_ωB97X-D3(BJ)": {"parts": [{"part": "Zr", "count": 1, "Hirshfeld_charge_e": 0.57}, {"part": "Cl", "count": 2, "distances_Å": {"Zr–Cl": 2.343}, "Hirshfeld_charge_e": -0.19}, {"part": "Cl", "count": 1, "distances_Å": {"Zr–Cl": 2.358}, "Hirshfeld_charge_e": -0.21}, {"part": "Cl", "count": 1, "distances_Å": {"Zr–Cl": 2.33}, "Hirshfeld_charge_e": -0.2}, {"part": "OMe2", "count": 1, "distances_Å": {"Zr–O": 2.364}, "Hirshfeld_charge_e": 0.21}], "angles_degrees": {"Cl–Zr–Cl": [96, 97, 117, 119, 120], "Cl–Zr–O": [80, 84, 176]}, "zero_point_energy_eV": 2.397, "atoms_Å": "Zr 0.000 0.000 0.000; Cl 0.573 -0.706 -2.160; Cl -0.664 2.236 0.342; Cl 2.166 0.247 0.822; Cl -0.702 -1.662 1.497; C -2.552 0.551 -2.034; O -2.221 -0.110 -0.802; C -3.304 0.000 0.135; H -2.680 1.631 -1.856; H -1.731 0.378 -2.737; H -3.482 0.119 -2.434; H -3.031 -0.571 1.029; H -3.468 1.058 0.394; H -4.213 -0.428 -0.316"}}, {"species": "ZrCl4(OMe2)⁺", "spin": "doublet", "⟨S²⟩_in_ωB97M-V": 0.76, "starts_relaxed": {"by the learned potential": 24, "by DFT": 3}, "in_ωB97X-D3(BJ)": {"parts": [{"part": "Zr", "count": 1, "Hirshfeld_charge_e": 0.65, "Hirshfeld_spin": 0.01}, {"part": "Cl", "count": 2, "distances_Å": {"Zr–Cl": 2.283}, "Hirshfeld_charge_e": -0.08, "Hirshfeld_spin": 0.0}, {"part": "Cl", "count": 1, "distances_Å": {"Zr–Cl": 2.464}, "Hirshfeld_charge_e": 0.02, "Hirshfeld_spin": 0.46}, {"part": "Cl", "count": 1, "distances_Å": {"Zr–Cl": 2.461}, "Hirshfeld_charge_e": 0.07, "Hirshfeld_spin": 0.53}, {"part": "OMe2", "count": 1, "distances_Å": {"Zr–O": 2.153}, "Hirshfeld_charge_e": 0.43, "Hirshfeld_spin": 0.0}], "angles_degrees": {"Cl–Zr–Cl": [63, 100, 113, 122, 124], "Cl–Zr–O": [84, 97, 98, 147]}, "zero_point_energy_eV": 2.381, "atoms_Å": "Zr 0.000 0.000 0.000; Cl 0.877 -0.616 -2.016; Cl -0.142 2.332 0.784; Cl 2.005 0.951 1.065; Cl -0.401 -1.764 1.391; C -2.402 0.833 -1.981; O -2.022 0.320 -0.669; C -3.101 0.411 0.305; H -2.636 1.903 -1.890; H -1.554 0.674 -2.657; H -3.276 0.266 -2.330; H -2.733 -0.003 1.253; H -3.386 1.466 0.428; H -3.947 -0.189 -0.058"}}, {"species": "ZrCl4(OMe2)⁻", "spin": "doublet", "⟨S²⟩_in_ωB97M-V": 0.75, "starts_relaxed": {"by the learned potential": 24, "by DFT": 3}, "in_ωB97X-D3(BJ)": {"parts": [{"part": "Zr", "count": 1, "Hirshfeld_charge_e": 0.33, "Hirshfeld_spin": 0.79}, {"part": "Cl", "count": 3, "distances_Å": {"Zr–Cl": 2.457}, "Hirshfeld_charge_e": -0.34, "Hirshfeld_spin": 0.05}, {"part": "Cl", "count": 1, "distances_Å": {"Zr–Cl": 2.452}, "Hirshfeld_charge_e": -0.38, "Hirshfeld_spin": 0.06}, {"part": "OMe2", "count": 1, "distances_Å": {"Zr–O": 2.407}, "Hirshfeld_charge_e": 0.06, "Hirshfeld_spin": 0.04}], "angles_degrees": {"Cl–Zr–Cl": [94, 100, 101, 109, 120, 124], "Cl–Zr–O": [79, 83, 173]}, "zero_point_energy_eV": 2.362, "atoms_Å": "Zr 0.000 0.000 0.000; Cl 0.660 -0.891 -2.192; Cl -0.753 2.335 0.224; Cl 2.184 0.422 1.030; Cl -0.771 -1.851 1.415; C -2.481 0.483 -2.154; O -2.222 -0.161 -0.912; C -3.297 -0.003 0.006; H -2.580 1.572 -2.005; H -1.628 0.271 -2.810; H -3.408 0.076 -2.597; H -3.035 -0.571 0.907; H -3.429 1.064 0.257; H -4.227 -0.406 -0.435"}}], "notes_on_the_results": {"doubts": ["The methods disagree on the spin of ZrCl3(OMe2)⁻: the triplet is lower in PBE0-D3(BJ), by up to 0.03 eV. The relaxed ZrCl3(OMe2)⁻ is taken as the singlet in every method.", "In ωB97M-V, ZrCl3(OMe2)⁻ is a mixture of spins (⟨S²⟩ is 0.27, against 0.00 for a pure singlet), and no energy is corrected for that."]}, "run_times": ["ωB97X-D3(BJ) relaxations of a neutral species, with its vibrations, and its single points in four functionals and with spin–orbit coupling, and its ions at that structure, its Hartree–Fock orbitals and its dipole in small fields, in PySCF, 3 runs (5 to 14 atoms): 397 to 1,742 s each on 8 vCPUs (AMD EPYC).", "search over the ions' shapes, conformers and spins, with the learned potential OrbMol-v2, 4 runs (5 to 14 atoms): 18 to 53 s each on 4 vCPUs (AMD EPYC, Intel Xeon).", "ωB97X-D3(BJ) relaxations of a cation, with its vibrations, and its single points in four functionals and with spin–orbit coupling, in PySCF, 3 runs (5 to 14 atoms): 587 to 1,798 s each on 8 vCPUs (AMD EPYC).", "ωB97X-D3(BJ) relaxations of an anion, with its vibrations, and its single points in four functionals and with spin–orbit coupling, in PySCF, 3 runs (5 to 14 atoms): 540 to 2,195 s each on 8 vCPUs (AMD EPYC, Intel Xeon).", "search over shapes, conformers and spins, with the learned potential OrbMol-v2 (13 atoms): 56 s on 4 vCPUs (AMD EPYC).", "ωB97X-D3(BJ) relaxations of an anion, with a single point in ωB97M-V, in PySCF (13 atoms): 137 s on 8 vCPUs (AMD EPYC).", "ωB97X-D3(BJ) relaxations of a neutral species, with its vibrations, and its single points in four functionals and with spin–orbit coupling, and its ions at that structure, its Hartree–Fock orbitals and its dipole in small fields, in PySCF, 2 runs (1 to 9 atoms): 20 to 190 s each on 4 vCPUs (AMD EPYC).", "ωB97X-D3(BJ) relaxations of a cation, with its vibrations, and its single points in four functionals and with spin–orbit coupling, in PySCF, 2 runs (1 to 9 atoms): 14 to 198 s each on 4 vCPUs (AMD EPYC).", "ωB97X-D3(BJ) relaxations of an anion, with its vibrations, and its single points in four functionals and with spin–orbit coupling, in PySCF (1 atoms): 13 s on 4 vCPUs (AMD EPYC).", "ωB97X-D3(BJ) relaxations of an anion, in PySCF (9 atoms): 27 s on 4 vCPUs (AMD EPYC)."]}